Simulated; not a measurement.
{"formula": "BaCuSF", "space_group": "P4/nmm", "property": "an insulator's quasiparticle gap, with spin–orbit coupling", "method": {"name": "G₀W₀ with spin–orbit coupling, starting from the crystal as relaxed in r²SCAN", "program": "dft", "run_in": "G₀W₀ with spin–orbit coupling", "as_run": ["G₀W₀ from r²SCAN, by the DFT code, on the structure that r²SCAN relaxed in the DFT code, with the screening's full dependence on frequency and without phonons. Each band edge is then moved as spin–orbit coupling moves it in r²SCAN."], "by_quantity": ["band gap, least direct gap: G₀W₀ from r²SCAN, plus r²SCAN's shift by spin–orbit coupling"], "in_general": "One step of many-body perturbation theory corrects the band edges, usually r²SCAN's. With elements beyond Ni, each then moves as spin–orbit coupling moves it in r²SCAN. Excitons and phonons are left out. On 23 heavy-atom crystals it missed measured gaps by 0.2 eV on average and 0.9 at worst, mostly too wide. Beyond those, CsF's was 0.8 too narrow. Those tests extrapolated the basis, where this calculation takes the DFT code's correction for it, and their errors needn't hold where compact d or f levels form a band edge. The DFT code calculates the quasiparticle levels, and r²SCAN's with and without the coupling. Our own scripts extrapolate the first in k-points, apply the DFT code's correction for the incomplete basis, interpolate them onto the crystal's denser bands, and add the coupling's effect.", "caveats": ["No parameter was fitted to measurement, but r²SCAN is G₀W₀'s usual start here because it came nearest to measured gaps in tests, which may have included this crystal."]}, "notes": ["G₀W₀ from r²SCAN, by the DFT code, on the structure that r²SCAN relaxed in the DFT code, with the screening's full dependence on frequency and without phonons. Each band edge is then moved as spin–orbit coupling moves it in r²SCAN."], "caution": "Some of these results are doubtful; see the notes after them.", "structure": {"origin_choice": 2, "cell": {"a": 4.092, "c": 9.071}, "sites": [["Ba", "2c", 0.25, 0.25, 0.3209], ["Cu", "2a", 0.75, 0.25, 0], ["S", "2c", 0.25, 0.25, 0.8568], ["F", "2b", 0.75, 0.25, 0.5]], "relaxed_in": "r²SCAN", "starting_structure": "a calculated one from the Materials Project"}, "values": {"band_gap_by_G₀W₀_plus_r²SCAN's_shift_by_spin–orbit_coupling_in_eV": 3.13, "least_direct_gap_by_G₀W₀_plus_r²SCAN's_shift_by_spin–orbit_coupling_in_eV": 3.13, "excess_of_the_least_direct_gap_over_the_band_gap_by_G₀W₀_plus_r²SCAN's_shift_by_spin–orbit_coupling_in_eV": 0}, "notes_on_the_results": {"notes": ["Band gap in G₀W₀, with spin–orbit coupling: 3.13 eV, direct, at Γ. Other k-points, in another valley or along a flat band, lie so near an edge in energy that whether the gap is direct is too close to tell. Taken at face value, the valence band is 0.01 eV lower at Z than at Γ. Without the coupling the band gap is 3.15 eV. The steps and the error that follow are of that gap.", "In r²SCAN, G₀W₀'s two edge states lie 1.86 eV apart. With bare exact exchange in place of r²SCAN's exchange and correlation they would lie 10.8 eV apart, so screening takes back 7.7 eV. The quasiparticles' weights Z are 0.73 at the top and 0.80 at the bottom.", "Convergence: 50 k-points, with the screening and the empty bands cut off at 100 eV, give an unconverged 2.62 eV between the final edge states. Extrapolating the mesh, from 16 and 50 points, changes that by +0.02 eV. The DFT code's own correction for the incomplete basis, taken from two further runs on that finer mesh, one without it and one with it and with the program's own choice of bands and screening cutoff, changes those states' separation by +0.51 eV. The numerical error is about ±0.25 eV, mostly from the basis. That error's share from the basis isn't measured for this crystal, but is taken as 40% of the correction, and at least 0.25 eV.", "The compact d levels of Cu converge very slowly with the basis in GW, so where they form a band edge, the gap rests on the DFT code's correction for that basis, and may be off by a few tenths of an eV."], "on_the_method": {"caveats": ["The compact d levels of Cu converge very slowly with the basis in GW, so where they form a band edge, the gap rests on the DFT code's correction for that basis, and may be off by a few tenths of an eV.", "The numerical error is about ±0.25 eV, mostly from the basis. That error's share from the basis isn't measured for this crystal, but is taken as 40% of the correction, and at least 0.25 eV."], "uncertainty_of_the_calculation": {"band gap": "0.25 eV"}}}, "run_times": {"this_calculation": ["G₀W₀@r²SCAN quasiparticle energies with their ground state, 2 runs (8 atoms, 387 bands, 100 eV screening cutoff): 9 s (16 k-points) and 19 s (50 k-points) on 4 vCPUs (AMD EPYC).", "G₀W₀@r²SCAN quasiparticle energies without the basis correction, with their ground state (8 atoms, 50 k-points, 387 bands, 100 eV screening cutoff): 1.8 min on 4 vCPUs (Intel Xeon).", "G₀W₀@r²SCAN quasiparticle energies with the basis correction, with their ground state (8 atoms, 50 k-points, 250 bands, 100 eV screening cutoff): 1.7 min on 4 vCPUs (Intel Xeon).", "r²SCAN single point with band energies (8 atoms, 64 k-points, bands at 12 k-points): 5 s on 4 vCPUs (AMD EPYC).", "r²SCAN+SOC single point with band energies (8 atoms, 64 k-points, with a search for the band edges over many further k-points): 21 s on 16 vCPUs (Intel Xeon).", "Together these used 22 vCPU-minutes."]}}